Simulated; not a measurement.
{"formula": "NbRh6In5", "space_group": "Cmmm", "property": "optical response and colour of a metal", "method": {"name": "r²SCAN", "program": "dft", "known_error": "In our tests on 21 metals, its reflectance near 633 nm missed the measured one by 4 percentage points in the median, but by 19 to 28 in copper, TiN and AuAl₂, and in an earlier test by 38 in VN."}, "notes": ["The spectrum is that of independent particles, without local fields or spin–orbit coupling. The free electrons' damping isn't calculated, but taken as 0.1 eV. The transitions between bands are smeared by 0.1 eV, and their lifetimes, which would smooth peaks and dips, are left out.", "A reflectance is a flat surface's at normal incidence, and the colour is that of its mirror reflection in daylight. They and ε are means over polarisations. The film is free-standing and has that mean ε, and the sunlight is AM1.5G. The sphere is far smaller than the wavelength, and a value for a range is a mean over photon energy. The dip is the lowest clear local minimum from 390 to 750 nm, and its place is only rough.", "The lowest plasmon is taken as the first energy at which ε₁ rises through zero with an ε₂ under 2, or under 5 if that zero is sharp. The strongest peak of energy loss can lie far higher. Over 8 eV ε₁ often grazes zero, so the plasmon can be many eV wide, and another zero could have counted. Its energy hasn't been tested against measurement."], "structure": {"cell": {"a": 4.363, "b": 13.035, "c": 6.924}, "sites": [["Nb", "2a", 0, 0, 0], ["Rh", "4l", 0, 0.5, 0.2366], ["Rh", "8n", 0, 0.1632, 0.245], ["In", "2d", 0, 0, 0.5], ["In", "4i", 0, 0.3327, 0], ["In", "4j", 0, 0.335, 0.5]], "relaxed_in": "r²SCAN", "starting_structure": "a calculated one from the Alexandria database"}, "values": {"unscreened_plasma_energy_of_free_electrons_eV": 3.63, "least_unscreened_plasma_energy_over_polarisations_eV": 2.14, "polarisation_of_plasmon_and_onset": "along c", "lowest_plasmon_eV": 12.29, "interband_onset_eV": null, "reflectance_percent": {"450 nm": 55, "550 nm": 56, "633 nm": 55, "650 nm": 54}, "permittivity_at_633_nm": {"ε1": 7.6, "ε2": 27}, "dip_in_reflectance": {"wavelength_nm": 740, "reflectance_percent": 51}, "interband_ε2": {"0.5 eV": 29, "0.75 eV": 18, "1 eV": 27, "1.25 eV": 30, "1.5 eV": 24, "2 eV": 27, "3 eV": 14, "5 eV": 8.2}, "colour_CIELAB": {"L*": 79, "a*": -1, "b*": 1, "C*": 2}, "sunlight_absorbed_by_an_opaque_piece_percent": 45, "daylight_through_a_10_nm_film_percent": 18, "width_of_hyperbolic_range_eV": 0.06, "absorption_of_a_small_sphere_in_water_um2_per_um3": {"400 to 700 nm": 13, "700 to 1350 nm": 4.3}, "mean_interband_ε2_from_800_to_2500_nm": 25}, "ground_state": {"method": "r²SCAN", "program": "dft", "energy_above_hull_meV_per_atom": 12, "magnetic_order": "none"}, "notes_on_the_results": {"notes": ["The free electrons' plasma energy is 3.63 eV (3.1 along a, 2.1 along b and 5.1 along c). The plasmon is given for light polarised along c, where the crystal conducts best. That polarisation's ε₁ first rises through zero at 0.83 eV, but with an ε₂ of 24 that is too damped to count as a plasmon. The lowest zero that is sharp, or has little loss, is the plasmon at 12.29 eV.", "Up to 8 eV, the mean ε₂ of the transitions between bands has a local peak of 31 at 1.2 eV. For light polarised along c, the ε₂ of the transitions between bands is already over 1 at 0.3 eV, the lowest energy that is looked at, so no onset is given. A clear window, in which it stays under 1 just above the plasmon, is looked for only where the plasmon lies under 5 eV.", "The absorption of a small sphere of it in water has no strong, clear peak between 0.5 and 5 eV, but rises to 53 μm² per μm³ by 5 eV. The sphere's plasmon needs ε₁ near −3.5 and a small ε₂.", "From 0.64 eV to 0.70 eV the crystal is hyperbolic: ε₁ is negative for one polarisation and positive for another, and in both larger in size than ε₂. The loss matters least at 0.68 eV, where ε is −5.0 + 29i along a, 19 + 16i along b and −28 + 23i along c. Its lower end is set by the positive ε₁, and just beyond it ε is 16 + 17i along b. Its upper end is set by the negative ε₁, and just beyond it ε is −21 + 22i along c."]}, "run_times": {"this_property": ["r²SCAN single point with independent-particle optics (12 atoms, 320 k-points, 94 empty bands, k·p interpolation between the k-points): 5.0 min on one H100 GPU."]}}